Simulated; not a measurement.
{"formula": "Cs3RbAg2Sb2", "space_group": "Pm", "property": "Bader charges", "method": {"name": "r²SCAN+rVV10, with Bader's analysis of the density", "program": "our DFT code", "known_error": "In our tests on over 100 crystals, our DFT code's and VASP's mean charges of an element differed by 0.01 e in the median, and by about 0.3 e at most, in perchlorates, where our DFT code's match a calculation with all the electrons."}, "notes": ["A Bader charge is not an oxidation state: in a salt it's usually smaller, and in an alloy it also counts how the atoms share the space.", "Our own script averages the atoms' charges, and gives any maximum of the density on a bond between two like atoms of a non-metal or metalloid to those atoms.", "The values leave out spin–orbit coupling.", "The remaining notes are on the crystal's structure and ground state.", "The gap in r²SCAN+rVV10 is typically 20 to 30% too narrow, by our tests."], "values": {"mean_charges_e": {"Cs": 0.69, "Rb": 0.73, "Ag": -0.33, "Sb": -1.07}, "mean_basin_volumes_Å3": {"Cs": 40.6, "Rb": 31.8, "Ag": 33.3, "Sb": 49.5}}, "structure": {"cell": {"a": 6.819, "b": 6.637, "c": 7.369, "beta": 106.95}, "sites": [["Cs", "1a", 0, 0, 0], ["Cs", "1a", 0.3551, 0, 0.6737], ["Cs", "1b", 0.0725, 0.5, 0.347], ["Rb", "1b", 0.725, 0.5, 0.6713], ["Ag", "2c", 0.5347, 0.2467, 0.1782], ["Sb", "1a", 0.7811, 0, 0.4342], ["Sb", "1b", 0.3042, 0.5, 0.9175]], "relaxed_in": "r²SCAN+rVV10", "starting_structure": "a calculated one from the Open Quantum Materials Database"}, "ground_state": {"method": "r²SCAN+rVV10", "program": "our DFT code", "energy_above_hull_meV_per_atom": 4, "magnetic_order": "none"}, "run_times": {"this_property": ["Our DFT code, r²SCAN+rVV10 single point with Bader charges (8 atoms, 120 k-points): 26 s on 4 vCPUs (AMD EPYC)."]}}